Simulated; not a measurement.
{"material": "amorphous SiO₂/largely crystalline HfO₂ with an oxide layer of 75% Cs and 25% Ga", "family": "dipole layers between amorphous silica and largely crystalline hafnia", "design": {"dopant": "Ga", "codopant": "Cs", "share": 75}, "added_cations_1e14_per_cm2": {"Cs": 5.44, "Ga": 1.81}, "method": "Learned potentials made this structure. NEP89 quenched the two films, and PET-MAD relaxed them, and then, with every mass set to 25 u, melted the middle of the stack at 5000 K, held it at 3200 K for 4.5 ps, cooled it to 1400 K in 9 ps and then to 100 K, and relaxed it. r²SCAN in our DFT code at 500 eV (PAW, Γ point, dipole correction) then relaxed it for up to 12 steps, towards 0.12 eV/Å. Atoms tagged 0 stayed where the potentials put them, and those tagged 2 moved as one body. The undoped stacks' and crystalline oxides' values were calculated beforehand in our DFT code, with the same PAW files. A threshold shift is the vacuum step of a blank, which is the same stack with a layer of HfO₂, less this stack's.", "check_against_measurements": {"summary": "This method missed its check against measured shifts twice. At first, against the stack with no layer, only three of La, Al, Y, Mg and Sc had the right sign, where four were asked. The blank was brought in after that, and Ti, Ta, Sr and three lanthanides were tried, the last with Y standing in for them in the melt. Differences between layers were then 0.32 V off (root mean square), where 0.25 was allowed and predicting no change gives 0.44. Against the blank, ten of the 11 shifts were too negative, and two of the three measured as positive weren't reproduced. The most negative shift was about twice the largest reported for it, and for the four new elements with negative measured shifts, differences were no better than predicting none. So the check supports a large change's direction, and not its size. Most measured doses are unknown, and two values are inferred from abstracts. The other elements, and the gap, thickness and energy, are unchecked.", "properties": {"threshold shift": {"bar": "missed, with differences between layers 0.32 V off, where 0.25 was allowed and predicting no change gives 0.44, and two of three measured positive shifts not reproduced", "least_change_taken_as_resolved": "0.75 V"}}}, "limits": "There is no silicon channel, gate metal or fixed charge, and the layer was put at the interface by hand. The potentials have no explicit long-range electrostatics. PET-MAD's energies favour large dipoles more than r²SCAN's do, so it probably exaggerates differences between layers. The slab's free faces can set its gap. The melt's height is fixed by an assumed volume for each oxide, which the added thickness mostly repeats.", "zero_of_the_shifts": "The blank only adds HfO₂ to HfO₂, which should shift nothing, yet its vacuum step lies 0.26 ± 0.05 V from that of the stack with no layer, for an unknown cause. So the zero of these shifts is unsure by about that much, and those from the blank were mostly more negative than the measured ones.", "cells": 123, "threshold_shift_V": {"mean": -1.679, "standard_error": 0.126}, "added_thickness_angstrom": {"mean": 3.468, "standard_error": 0.036}, "slab_gap_r2SCAN_plus_HSE06_opening_eV": {"mean": 3.996, "standard_error": 0.083}, "energy_per_cation_from_crystalline_oxide_eV": {"mean": -1.354, "standard_error": 0.031}, "single_cells_shifts_V": [-0.44, -2.57, -1.98, -3.46, -0.82, -3.98, -2.18, -2.8, -4.18, -4.19, 0.28, -3.42, 0.22, -3.07, -0.4, 0.55, -4.74, -1.12, -1.41, -1.5, -1.02, -1.52, -1.75, -1.81, -3.09, -0.62, -1.5, -2.67, -1.19, -1.12, -5.94, -2.82, 0.1, 0.08, -1.67, -0.12, -2.65, -5.56, -1.14, 0.18, -2.16, -1.78, -1.8, -1.58, -0.42, -2.48, -3.5, 0.32, -0.13, -0.04, -1.09, -1.43, -0.1, -4.41, -1.13, -1.95, -3.48, -1.88, -0.34, -4.85, -1.81, -1.71, -0.82, 1.03, -1.83, -1.78, -2.07, -0.57, -0.94, -0.81, -0.5, -1.58, -1.8, -2.57, -2.47, -2.36, -3.67, -0.87, -0.94, -1.84, -2.86, -2.18, -0.76, -0.24, -1.63, -3.11, -1.01, -1.76, -0.34, -2.1, 0.24, -0.52, -0.22, -2.04, -1.13, -2.82, -2.17, -2.17, -5.21, -0.1, -0.45, -1.34, -1.69, -0.66, -2.12, -1.33, -0.73, 0.1, -1.3, -1.49, -2.47, -1.73, -4.52, -2.05, -0.63, -1.74, -2.23, -1.72, -3.81, -2.75, -0.04, 0.69, 0.87], "report": "Means over 123 cells, each ± its standard error. Learned potentials melted, quenched and relaxed them, and r²SCAN relaxed their middles further.\nLeft out: 3 because an atom of the melt reached an outer face; 2 because the gap was under 0.2 eV.\nThreshold shift from the blank: −1.68 ± 0.13 V. Single cells scatter by 1.40 V, with quartiles of −2.42, −1.67 and −0.65 V.\nThat is a dipole of −0.61 ± 0.05 D for each added cation, counted positive where the hafnia's side is positive.\nFrom the stack with no layer, the shift would be −1.42 ± 0.13 V. The check against measurements didn't settle which zero is better.\nFormal ionic charges on the same atoms, with no electronic screening, would give −2.63 ± 0.41 V from the blank.\nIn 4 of the cells, HSE06 at fixed atoms moves the shift by −0.04 ± 0.01 V. That isn't included.\nNo measured shift was compared for Cs.\nNo measured shift was compared for Ga.\nCs: effective coordination number 5.5, with Cs–O bonds of 3.08 Å. Of its oxygens, 53% also bind Si and 48% Hf. Its depths have a standard deviation of 1.9 Å.\nGa: effective coordination number 4.0, with Ga–O bonds of 1.86 Å. Of its oxygens, 20% also bind Si and 74% Hf. Its depths have a standard deviation of 2.0 Å.\nAgainst the stack with no layer, Si–O–Si bridges change by +1.9 ± 0.1 a cell, and oxygens on just one Si by −3.5 ± 0.3. Against the blank, whose HfO₂ itself opens about two bridges, they change by +4.0 ± 0.1 and −7.7 ± 0.3.\nCells with an O–O bond: 1.\nThickness added to the stack with no layer: +3.47 ± 0.04 Å. The melt was held 3.43 Å taller, by an assumed 47.3 Å³ for each added cation with its oxygen, so this thickness mostly repeats an input.\nGap of the whole slab: 4.00 ± 0.08 eV, against 5.09 in the blank. It is r²SCAN's mean of 3.10 eV, plus the 0.89 eV that HSE06 adds in 4 of the cells.\nIn r²SCAN the highest filled state lies 93% on O, with 24% in the two unmelted outer layers. In r²SCAN the lowest empty state lies 58% on O, 15% on Si, 14% on Hf, 9% on Cs, with 44% in the two unmelted outer layers. A state's shares are as our DFT code divides it among the atoms, and another division would give other shares.\nEnergy to take in a cation from Cs₂O (space group 166, relaxed in r²SCAN in VASP) and Ga₂O₃ (space group 12, relaxed in r²SCAN in VASP): −1.35 ± 0.03 eV. It includes what the fast quench leaves in the glass.\nr²SCAN's root mean square force on the melted atoms was 0.34 eV/Å before it relaxed them. The largest force left in a cell has a median of 0.11 eV/Å, and is at most 2.29.", "run_times": ["melt and quench of 2 cells with the learned potential PET-MAD, 64 runs (158 atoms): 3,193 to 6,081 s each on 4 vCPUs (AMD EPYC).", "r²SCAN relaxation in our DFT code, 125 runs (158 atoms): 126 to 1,366 s each on 16 vCPUs (AMD EPYC, Intel Xeon).", "HSE06 single point in our DFT code, 4 runs (158 atoms): 643 to 978 s each on 16 vCPUs (AMD EPYC, Intel Xeon)."]}